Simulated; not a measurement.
{"series": "Responses to fields and strains: AlN with 8 Gd on cation sites, in a cell of 48 formula units, as a film", "what_changes": "the strain", "about": "These values are gathered from the members' own records, and the series may have further members that aren't given here. A pair of members is compared in the methods that have both. The methods disagree on it if two put it in opposite orders, each by more than any stated margin, and it's otherwise too close to tell if one is within that margin. Signs are counted likewise. A percentage is null where the mean size is within the margin. Agreement between methods doesn't show that they're right.", "quantities": [{"quantity": "the wurtzite phase's static permittivity along c", "methods_and_checks": ["DFT, for one domain at 0 K, from structures that the learned potential PET-MAD proposed. Each functional has its own relaxations. Against measurements, the static permittivity of stress-free cells in r²SCAN+rVV10 had errors of −35 to +15% (9 values) in AlN and its alloys."], "members": [{"member": "-3%", "r²SCAN+rVV10": 10.78, "r²SCAN": 10.83, "PBEsol": 11.41, "LDA": 11.18}, {"member": "-2%", "r²SCAN+rVV10": 10.95, "r²SCAN": 11.01, "PBEsol": 11.6, "LDA": 11.36}, {"member": "-1%", "r²SCAN+rVV10": 11.17, "r²SCAN": 11.22, "PBEsol": 11.86, "LDA": 11.59}, {"member": "0%", "r²SCAN+rVV10": 11.41, "r²SCAN": 11.47, "PBEsol": 12.16, "LDA": 11.88}, {"member": "1%", "r²SCAN+rVV10": 11.68, "r²SCAN": 11.73, "PBEsol": 12.5, "LDA": 12.21}, {"member": "2%", "r²SCAN+rVV10": 11.95, "r²SCAN": 11.99, "PBEsol": 12.86, "LDA": 12.55}, {"member": "3%", "r²SCAN+rVV10": 12.22, "r²SCAN": 12.25, "PBEsol": 13.24, "LDA": 12.92}], "agreement": {"margin": 0.05, "all methods": {"on_each_member's_sign": {"agree": 7, "disagree": 0}, "on_each_pair's_order": {"agree": 21, "disagree": 0}}, "r²SCAN against r²SCAN+rVV10": {"on_each_member's_sign": {"agree": 7, "disagree": 0}, "on_each_pair's_order": {"agree": 21, "disagree": 0}, "mean_difference": 0.0486, "mean_absolute_difference_as_percent_of_the_mean_size": 0.4, "mean_absolute_difference_in_changes_between_members_as_percent_of_their_mean_size": 1.9}, "PBEsol against r²SCAN+rVV10": {"on_each_member's_sign": {"agree": 7, "disagree": 0}, "on_each_pair's_order": {"agree": 21, "disagree": 0}, "mean_difference": 0.781, "mean_absolute_difference_as_percent_of_the_mean_size": 6.8, "mean_absolute_difference_in_changes_between_members_as_percent_of_their_mean_size": 26.6}, "LDA against r²SCAN+rVV10": {"on_each_member's_sign": {"agree": 7, "disagree": 0}, "on_each_pair's_order": {"agree": 21, "disagree": 0}, "mean_difference": 0.504, "mean_absolute_difference_as_percent_of_the_mean_size": 4.4, "mean_absolute_difference_in_changes_between_members_as_percent_of_their_mean_size": 20.4}}}, {"quantity": "the wurtzite phase's e33, in C/m²", "methods_and_checks": ["DFT, for one domain at 0 K, from structures that the learned potential PET-MAD proposed. Each functional has its own relaxations. Against measurements, the constants e of stress-free cells in r²SCAN+rVV10 had errors of −13 to +24% (14 values) in AlN and its alloys."], "members": [{"member": "-3%", "r²SCAN+rVV10": 1.0, "r²SCAN": 0.95, "PBEsol": 1.06, "LDA": 1.11}, {"member": "-2%", "r²SCAN+rVV10": 1.19, "r²SCAN": 1.14, "PBEsol": 1.27, "LDA": 1.32}, {"member": "-1%", "r²SCAN+rVV10": 1.39, "r²SCAN": 1.34, "PBEsol": 1.49, "LDA": 1.55}, {"member": "0%", "r²SCAN+rVV10": 1.58, "r²SCAN": 1.54, "PBEsol": 1.71, "LDA": 1.77}, {"member": "1%", "r²SCAN+rVV10": 1.77, "r²SCAN": 1.73, "PBEsol": 1.92, "LDA": 1.99}, {"member": "2%", "r²SCAN+rVV10": 1.96, "r²SCAN": 1.91, "PBEsol": 2.13, "LDA": 2.2}, {"member": "3%", "r²SCAN+rVV10": 2.15, "r²SCAN": 2.09, "PBEsol": 2.35, "LDA": 2.42}], "agreement": {"margin": 0.015, "all methods": {"on_each_member's_sign": {"agree": 7, "disagree": 0}, "on_each_pair's_order": {"agree": 21, "disagree": 0}}, "r²SCAN against r²SCAN+rVV10": {"on_each_member's_sign": {"agree": 7, "disagree": 0}, "on_each_pair's_order": {"agree": 21, "disagree": 0}, "mean_difference": -0.0486, "mean_absolute_difference_as_percent_of_the_mean_size": 3.1, "mean_absolute_difference_in_changes_between_members_as_percent_of_their_mean_size": 1.5}, "PBEsol against r²SCAN+rVV10": {"on_each_member's_sign": {"agree": 7, "disagree": 0}, "on_each_pair's_order": {"agree": 21, "disagree": 0}, "mean_difference": 0.127, "mean_absolute_difference_as_percent_of_the_mean_size": 8.1, "mean_absolute_difference_in_changes_between_members_as_percent_of_their_mean_size": 12.1}, "LDA against r²SCAN+rVV10": {"on_each_member's_sign": {"agree": 7, "disagree": 0}, "on_each_pair's_order": {"agree": 21, "disagree": 0}, "mean_difference": 0.189, "mean_absolute_difference_as_percent_of_the_mean_size": 12.0, "mean_absolute_difference_in_changes_between_members_as_percent_of_their_mean_size": 14.2}}}, {"quantity": "the wurtzite phase's d33 with its plane clamped, in pm/V", "methods_and_checks": ["DFT, for one domain at 0 K, from structures that the learned potential PET-MAD proposed. Each functional has its own relaxations. Against measurements, the constants d of stress-free cells in r²SCAN+rVV10 had errors of −22 to +28% (9 values) in AlN and its alloys."], "members": [{"member": "-3%", "r²SCAN+rVV10": 2.79, "r²SCAN": 2.67, "PBEsol": 3.18, "LDA": 3.19}, {"member": "-2%", "r²SCAN+rVV10": 3.52, "r²SCAN": 3.4, "PBEsol": 4.05, "LDA": 4.04}, {"member": "-1%", "r²SCAN+rVV10": 4.34, "r²SCAN": 4.22, "PBEsol": 5.05, "LDA": 5.02}, {"member": "0%", "r²SCAN+rVV10": 5.24, "r²SCAN": 5.1, "PBEsol": 6.18, "LDA": 6.11}, {"member": "1%", "r²SCAN+rVV10": 6.21, "r²SCAN": 6.06, "PBEsol": 7.41, "LDA": 7.3}, {"member": "2%", "r²SCAN+rVV10": 7.28, "r²SCAN": 7.1, "PBEsol": 8.79, "LDA": 8.62}, {"member": "3%", "r²SCAN+rVV10": 8.51, "r²SCAN": 8.29, "PBEsol": 10.42, "LDA": 10.21}], "agreement": {"margin": 0.05, "all methods": {"on_each_member's_sign": {"agree": 7, "disagree": 0}, "on_each_pair's_order": {"agree": 21, "disagree": 0}}, "r²SCAN against r²SCAN+rVV10": {"on_each_member's_sign": {"agree": 7, "disagree": 0}, "on_each_pair's_order": {"agree": 21, "disagree": 0}, "mean_difference": -0.15, "mean_absolute_difference_as_percent_of_the_mean_size": 2.8, "mean_absolute_difference_in_changes_between_members_as_percent_of_their_mean_size": 1.7}, "PBEsol against r²SCAN+rVV10": {"on_each_member's_sign": {"agree": 7, "disagree": 0}, "on_each_pair's_order": {"agree": 21, "disagree": 0}, "mean_difference": 1.03, "mean_absolute_difference_as_percent_of_the_mean_size": 19.0, "mean_absolute_difference_in_changes_between_members_as_percent_of_their_mean_size": 26.4}, "LDA against r²SCAN+rVV10": {"on_each_member's_sign": {"agree": 7, "disagree": 0}, "on_each_pair's_order": {"agree": 21, "disagree": 0}, "mean_difference": 0.943, "mean_absolute_difference_as_percent_of_the_mean_size": 17.4, "mean_absolute_difference_in_changes_between_members_as_percent_of_their_mean_size": 22.4}}}, {"quantity": "the wurtzite phase's thickness coupling kt², in %", "methods_and_checks": ["DFT, for one domain at 0 K, from structures that the learned potential PET-MAD proposed. Each functional has its own relaxations. Against measurements, the coupling of stress-free cells in r²SCAN+rVV10 had errors of −4 to +94% (7 values) in AlN and its alloys."], "members": [{"member": "-3%", "r²SCAN+rVV10": 2.8, "r²SCAN": 2.6, "PBEsol": 3.2, "LDA": 3.5}, {"member": "-2%", "r²SCAN+rVV10": 4.1, "r²SCAN": 3.8, "PBEsol": 4.8, "LDA": 5.0}, {"member": "-1%", "r²SCAN+rVV10": 5.7, "r²SCAN": 5.4, "PBEsol": 6.7, "LDA": 7.0}, {"member": "0%", "r²SCAN+rVV10": 7.6, "r²SCAN": 7.2, "PBEsol": 8.9, "LDA": 9.3}, {"member": "1%", "r²SCAN+rVV10": 9.6, "r²SCAN": 9.1, "PBEsol": 11.4, "LDA": 11.8}, {"member": "2%", "r²SCAN+rVV10": 11.9, "r²SCAN": 11.3, "PBEsol": 14.1, "LDA": 14.6}, {"member": "3%", "r²SCAN+rVV10": 14.5, "r²SCAN": 13.8, "PBEsol": 17.3, "LDA": 17.8}], "agreement": {"margin": 0.15, "all methods": {"on_each_member's_sign": {"agree": 7, "disagree": 0}, "on_each_pair's_order": {"agree": 21, "disagree": 0}}, "r²SCAN against r²SCAN+rVV10": {"on_each_member's_sign": {"agree": 7, "disagree": 0}, "on_each_pair's_order": {"agree": 21, "disagree": 0}, "mean_difference": -0.429, "mean_absolute_difference_as_percent_of_the_mean_size": 5.3, "mean_absolute_difference_in_changes_between_members_as_percent_of_their_mean_size": 4.2}, "PBEsol against r²SCAN+rVV10": {"on_each_member's_sign": {"agree": 7, "disagree": 0}, "on_each_pair's_order": {"agree": 21, "disagree": 0}, "mean_difference": 1.46, "mean_absolute_difference_as_percent_of_the_mean_size": 18.1, "mean_absolute_difference_in_changes_between_members_as_percent_of_their_mean_size": 20.1}, "LDA against r²SCAN+rVV10": {"on_each_member's_sign": {"agree": 7, "disagree": 0}, "on_each_pair's_order": {"agree": 21, "disagree": 0}, "mean_difference": 1.83, "mean_absolute_difference_as_percent_of_the_mean_size": 22.8, "mean_absolute_difference_in_changes_between_members_as_percent_of_their_mean_size": 22.5}}}, {"quantity": "the wurtzite phase's C33, in GPa", "methods_and_checks": ["DFT, for one domain at 0 K, from structures that the learned potential PET-MAD proposed. Each functional has its own relaxations. Against measurements, the stiffness of stress-free cells in r²SCAN+rVV10 had errors of −16 to +14% (19 values) in AlN and its alloys."], "members": [{"member": "-3%", "r²SCAN+rVV10": 357.0, "r²SCAN": 355.0, "PBEsol": 333.0, "LDA": 348.0}, {"member": "-2%", "r²SCAN+rVV10": 337.0, "r²SCAN": 336.0, "PBEsol": 313.0, "LDA": 328.0}, {"member": "-1%", "r²SCAN+rVV10": 319.0, "r²SCAN": 318.0, "PBEsol": 294.0, "LDA": 308.0}, {"member": "0%", "r²SCAN+rVV10": 302.0, "r²SCAN": 301.0, "PBEsol": 276.0, "LDA": 290.0}, {"member": "1%", "r²SCAN+rVV10": 286.0, "r²SCAN": 285.0, "PBEsol": 259.0, "LDA": 272.0}, {"member": "2%", "r²SCAN+rVV10": 269.0, "r²SCAN": 269.0, "PBEsol": 243.0, "LDA": 255.0}, {"member": "3%", "r²SCAN+rVV10": 253.0, "r²SCAN": 252.0, "PBEsol": 226.0, "LDA": 237.0}], "agreement": {"margin": 1.5, "all methods": {"on_each_member's_sign": {"agree": 7, "disagree": 0}, "on_each_pair's_order": {"agree": 21, "disagree": 0}}, "r²SCAN against r²SCAN+rVV10": {"on_each_member's_sign": {"agree": 7, "disagree": 0}, "on_each_pair's_order": {"agree": 21, "disagree": 0}, "mean_difference": -1.0, "mean_absolute_difference_as_percent_of_the_mean_size": 0.3, "mean_absolute_difference_in_changes_between_members_as_percent_of_their_mean_size": 1.2}, "PBEsol against r²SCAN+rVV10": {"on_each_member's_sign": {"agree": 7, "disagree": 0}, "on_each_pair's_order": {"agree": 21, "disagree": 0}, "mean_difference": -25.6, "mean_absolute_difference_as_percent_of_the_mean_size": 8.4, "mean_absolute_difference_in_changes_between_members_as_percent_of_their_mean_size": 3.3}, "LDA against r²SCAN+rVV10": {"on_each_member's_sign": {"agree": 7, "disagree": 0}, "on_each_pair's_order": {"agree": 21, "disagree": 0}, "mean_difference": -12.1, "mean_absolute_difference_as_percent_of_the_mean_size": 4.0, "mean_absolute_difference_in_changes_between_members_as_percent_of_their_mean_size": 7.1}}}]}